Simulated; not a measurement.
{"formula": "RbNdSiSe4", "space_group": "P2_1/m", "property": "relaxed structure and formation energy", "method": {"name": "r²SCAN+rVV10", "program": "our DFT code"}, "notes": ["A learned potential took the relaxation's first steps, and DFT finished it. No distortion of lower symmetry was looked for, except any that an order of spins or orbitals brings, so the crystal may be unstable against one.", "The hull is built from a list of measured and predicted phases of these elements, in the same method. Most of those were relaxed by a learned potential and then loosely by DFT, which in a few left the potential's cell as it was.", "A label such as Se1 counts that element's sites, in the structure's order.", "Our list of phases has no other structure of this formula, so none was compared.", "Nd is calculated as trivalent, with its 4f electrons held in the core, so their moment and levels are left out. Its PAW file is pslibrary's, regenerated with an added f projector that was set by agreement with VASP.", "Holding 4f in the core leaves false steps in formation energy from one lanthanide to the next. The energy above the hull mostly cancels these steps. A frozen 4f shell overstates the lanthanides' contraction. In our r²SCAN tests against measured cells, insulators' volumes were typically 2% too large with Pr or Nd and 1 to 2% too small with Dy to Tm, against 0.5% too large with Y, La or Lu.", "The gap in r²SCAN+rVV10 is usually too narrow, but the 4f levels that are left out, above all Pr's and Tb's, can really lie inside a wide gap, and make the real one narrower still."], "values": {"formation_energy_eV_per_atom": -1.457, "energy_above_hull_meV_per_atom": 0, "band_gap_eV": 2.28, "gap_is_direct": false, "least_direct_gap_eV": 2.45, "density_g_per_cm3": 4.68, "volume_Å3_per_atom": 29.11, "magnetic_order_without_4f_moments": "none", "dimensions_of_bonding": 3, "is_polar": false, "nearest_neighbours_Å": {"Si–Se": 2.24, "Nd–Se": 2.98, "Rb–Se": 3.4}, "neighbours": {"Rb": "8 Se at 3.40 to 3.63 Å [1 more Se at 4.30 Å]", "Nd": "8 Se (2 at 2.98, 4 at 3.03 and 2 at 3.65 Å) and 2 Si at 3.53 and 3.55 Å [1 more Se at 4.07 Å]", "Si": "4 Se (1 at 2.24 and 3 at 2.27 Å) [SiSe₄ tetrahedron, angles 102 to 113°]", "Se1": "1 Si at 2.27 Å, 3 Nd (1 at 2.98 and 2 at 3.65 Å) and 1 Rb at 3.40 Å", "Se2": "1 Si at 2.24 Å, 1 Nd at 2.98 Å and 3 Rb (1 at 3.51 and 2 at 3.63 Å)", "Se3": "1 Si at 2.27 Å, 2 Nd at 3.03 Å and 2 Rb at 3.56 Å"}, "shortest_distances_of_other_pairs_Å": {"Rb–Si": 3.94}, "lowest_mixture_of_other_formulas": [{"formula": "Rb2Si2Se5", "space_group": "C2/c", "share_of_atoms": 0.643, "formation_energy_eV_per_atom": -0.971, "structure_is_from": "the Materials Project"}, {"formula": "Nd2Se3", "space_group": "Pnma", "share_of_atoms": 0.357, "formation_energy_eV_per_atom": -2.229, "structure_is_by_analogy": true}], "energy_above_that_mixture_meV_per_atom": -36}, "structure": {"cell": {"a": 6.714, "b": 6.927, "c": 9.248, "beta": 108.64}, "sites": [["Rb", "2e", 0.2355, 0.25, 0.4358], ["Nd", "2e", 0.2692, 0.25, 0.949], ["Si", "2e", 0.7105, 0.25, 0.8199], ["Se", "2e", 0.9078, 0.25, 0.0698], ["Se", "2e", 0.9038, 0.25, 0.662], ["Se", "4f", 0.4874, 0.5058, 0.78]], "relaxed_in": "r²SCAN+rVV10", "before_relaxation": {"source": "a calculated one from the Alexandria database", "space_group": "P2_1/m", "cell": {"a": 6.817, "b": 7.016, "c": 9.521, "beta": 107.93}, "sites": [["Rb", "2e", 0.2367, 0.25, 0.4361], ["Nd", "2e", 0.27, 0.25, 0.95], ["Si", "2e", 0.7149, 0.25, 0.8262], ["Se", "2e", 0.91, 0.25, 0.0689], ["Se", "2e", 0.9105, 0.25, 0.6721], ["Se", "4f", 0.4924, 0.5045, 0.7871]]}}, "notes_on_the_results": {"notes": ["Through its 8 Se, Nd shares edges with 4 Nd and 4 Si, and corners with 2 Nd. Through its 4 Se, Si shares edges with 4 Nd. That count leaves out Rb.", "The formation energy is relative to bcc Rb, double hcp Nd, diamond Si and trigonal Se.", "The relaxed crystal is itself among the listed phases, one from Alexandria.", "No moments survive from a start with parallel spins.", "The band gap is indirect, from Γ to a point near k = (0.46, 0, −0.21). The least direct gap lies at a point near k = (0.39, 0, −0.23). Here k is in the reciprocal axes of the conventional cell."], "on_the_method": {"known_error": "On compounds with a large volume per atom in our tests, it missed measured formation enthalpies by 0.06 eV per atom and volumes by 1.7% on average. Its competing phases and elements may have used any of our builds. Put on one zero, their energies agreed within 0.13 meV per atom in nine of ten, but about one magnetic run in fifty ended in another state."}}, "run_times": {"relaxation_and_ground_state": ["The learned potential PET-OMat, first guess at the structure, which DFT may not use (14 atoms): 11 s on 4 vCPUs (Intel Xeon).", "Our DFT code, r²SCAN+rVV10 single point (14 atoms, 24 k-points, spin-polarised): 36 s on 4 vCPUs (Intel Xeon).", "Our DFT code, r²SCAN+rVV10 single point (14 atoms, 96 k-points): 17 s on 16 vCPUs (Intel Xeon).", "Our DFT code, r²SCAN+rVV10 relaxation (14 atoms, 24 k-points, 6 steps): 31 s on 16 vCPUs (Intel Xeon).", "Our DFT code, r²SCAN+rVV10 single point with band energies, 4 runs (14 atoms, 24 k-points): from 5 s (bands at 40 k-points) to 21 s (bands at 84 k-points) on 16 vCPUs, summing to 47 s.", "Together these used 28 vCPU-minutes."]}}